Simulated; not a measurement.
{"formula": "Cu2MgSiTe4", "space_group": "I-42m", "property": "surface energy and band edges", "of": {"face": "(0 0 1)", "termination": "half a plane of Cu, with 2 Te at 1.37 Å beneath it as cut"}, "method": {"name": "r²SCAN+rVV10 on a slab, with HSE06 for the band edges that are marked so", "program": "dft", "known_error": "In our tests on ten faces, ionisation energies were on average 0.4 eV off in HSE06 and 0.8 in r²SCAN, and up to 1.1 and 1.7 too low (MgO), and seven faces' affinities 0.3 and 0.4 eV off on average, and up to 0.9 and 1.2; the surface energy is untested."}, "notes": ["The cut leaves half of one plane on each side, and a face that ends in a whole plane can have very different values.", "The cut breaks 10.7 Cu–Te (2.56 Å) bonds per nm², for the two new faces together.", "The slab is bare and stoichiometric. A learned potential (PET-OMat) chose its cut and starting positions, from which r²SCAN+rVV10 relaxed it, with its middle held. A reconstruction may have been missed.", "The remaining notes are on the crystal's structure and ground state.", "r²SCAN+rVV10 puts Cu's and Ag's filled d levels too high, so such a compound's gap is typically 0.6 to 1.1 eV too narrow, and can close.", "With spin–orbit coupling a gap in r²SCAN+rVV10 is usually too narrow, so it needn't be nearer the real one than the gap without."], "caution": "Some of these results are doubtful; see the notes after them.", "values": {"surface_energy_J_per_m2": 0.45, "ionisation_energy_eV": 4.7, "electron_affinity_eV": 3.68, "ionisation_energy_hse06_eV": 5.06, "electron_affinity_hse06_eV": 3.49, "gap_at_face_eV": 1.02, "tensile_surface_stress_averaged_over_directions_N_per_m": 0.1, "outer_atoms_move_out_from_slab_middle_A": {"Cu": -1.28}}, "structure": {"cell": {"a": 6.11, "c": 11.741}, "sites": [["Cu", "4d", 0, 0.5, 0.25], ["Mg", "2a", 0, 0, 0], ["Si", "2b", 0, 0, 0.5], ["Te", "8i", 0.232, 0.232, 0.3667]], "relaxed_in": "r²SCAN+rVV10", "starting_structure": "a calculated one, made by putting other elements into a structure from the Materials Project or the Crystallography Open Database and relaxing it with the learned potential PET-OMat", "slab": {"atoms": 32, "thickness_A": 23.5, "surface_cell": {"a": 6.11, "b": 6.11, "gamma": 90.0}}}, "ground_state": {"method": "r²SCAN+rVV10", "program": "dft", "energy_above_hull_meV_per_atom": 25, "magnetic_order": "none"}, "notes_on_the_results": {"notes": ["Relaxing moves Cu atoms by up to 1.3 Å, so the values are of a face that has rearranged, and may no longer end as it was cut.", "The values leave out spin–orbit coupling, which takes the crystal's gap from 1.02 to 0.87 eV, and can move both band edges."]}, "run_times": {"this_property": ["The learned potential PET-OMat, first guess at the structure, which DFT may not use (8 atoms): 9 s on 4 vCPUs (Intel Xeon).", "The learned potential PET-OMat, screening and relaxations of candidate slabs, 3 runs (at most 128 atoms): from 53 s (1 face) to 5.1 min (13 faces) on 16 vCPUs (AMD EPYC), summing to 6.9 min.", "r²SCAN+rVV10 relaxation in a fixed cell, 2 runs (cell with vacuum, 5 steps): 14 s (24 atoms, 9 k-points) and 66 s (48 atoms, 6 k-points) on 16 vCPUs.", "r²SCAN+rVV10 single point, 4 runs: from 18 s (8 atoms, 80 k-points) to 1.9 min (24 atoms, 16 k-points, cell with vacuum) on 4 vCPUs, summing to 4.8 min.", "r²SCAN+rVV10 relaxation in a fixed cell, 9 runs (cell with vacuum): from 16 s (32 atoms, 9 k-points, 2 steps) to 1.8 min (64 atoms, 6 k-points, 5 steps) on 16 vCPUs (AMD EPYC), summing to 7.8 min.", "r²SCAN+rVV10 single point, 16 runs: from 17 s (24 atoms, 9 k-points, cell with vacuum) to 3.5 min (64 atoms, 40 k-points, cell with vacuum) on 16 vCPUs (AMD EPYC), summing to 14 min.", "r²SCAN+rVV10 single point, 6 runs: from 10 s (8 atoms, 54 k-points) to 45 s (48 atoms, 2 k-points, cell with vacuum) on 4 vCPUs (AMD EPYC), summing to 2.8 min.", "r²SCAN+rVV10 single point with band energies, 4 runs (cell with vacuum): from 30 s (32 atoms, 16 k-points, bands at 16 k-points) to 3.2 min (64 atoms, 12 k-points, bands at 17 k-points) on 16 vCPUs (AMD EPYC), summing to 7.4 min.", "r²SCAN+rVV10 single point with band energies, 2 runs (8 atoms, bands at 1 k-point): 8 s (32 k-points) and 10 s (75 k-points) on 4 vCPUs (AMD EPYC).", "HSE06 single point with band energies (8 atoms, 75 k-points, bands at 4 k-points): 23 s on 16 vCPUs (AMD EPYC).", "HSE06 single point, 5 runs (cell with vacuum): from 20 s (24 atoms, 4 k-points) to 4.9 min (48 atoms, 6 k-points) on 16 vCPUs (AMD EPYC), summing to 8.8 min.", "Together these used 13 vCPU-hours.", "These runs were for 5 cuts of its faces together."]}}